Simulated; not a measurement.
{"material": "amorphous Zr₃₅Hf₂₅La₂₅Ti₁₅ oxide", "nominal_atomic_percent": {"Hf": 8.7, "La": 8.7, "O": 65.22, "Ti": 5.22, "Zr": 12.17}, "how_its_cells_were_made": "The learned potential PET-MAD-S 1.6 cooled 6 melts of about 99 atoms (starting temperature 4400 to 4500 K) at 97 to 99 K/ps, with its pressure corrected to DFT's, to 45% of their starting temperature, and then to 300 K in a few ps. VASP, in r²SCAN+rVV10 without spin, then relaxed each glass's atoms and volume at 0 K. Springs kept the hot anions from pairing. So fast a quench leaves more disorder than a real glass has, and the composition may really crystallise or unmix.", "cells": 6, "density": {"method": "The volume that VASP's r²SCAN+rVV10 gave after the learned potential's quench.", "known_error": "It was 4% from the measured density (root mean square) in 45 oxide glasses and dense films.", "g_per_cm3": 6.4}, "thermal_conductivity": {"method": "Calculated by the harmonic theory of Allen and Feldman, in r²SCAN+rVV10 without spin, by our plane-wave PAW DFT code. That relaxed each cell's atoms again at its volume, to 0.003 eV/Å, and found its force constants by perturbation theory, at 500 eV and Γ. They were interpolated to 4×4×4 wavevectors, with the long-ranged forces of the Born charges. A mode's diffusivity sums its couplings to the others by the heat flux, and we gave that sum's delta function a Gaussian's standard deviation of 0.99 to 1.1 meV, which is four spacings of the lower half of the modes. The modes have Bose–Einstein statistics, and the structure is frozen at every temperature. Anharmonicity, the long free paths of sound waves, any electrons' heat and a film's interfaces are left out.", "known_error": "It usually reads low, and it failed its check on films. For about 55 bulk oxide glasses at room temperature, it gave a median 0.8 of the measured value, and 0.65 to 1.1 for eight in ten. About a quarter of those were measured as diffusivities, which we multiplied by our own heat capacities. For 19 oxide and nitride films the median was 0.8 too, but that range was 0.5 to 1.6, and it predicted the changes between one laboratory's films no better than assuming none. In–Zn and In–Ga–Zn oxides read 0.45 to 0.75, and no oxide of Hf or Zr could be checked. Other temperatures are nearly unchecked, and the cold values can be much lower still, as Si₃N₄'s was at 100 K.", "numerical_tests": "In tests on three to fourteen oxide cells each, other k-points, a higher cutoff or HSE06 moved the value at 300 K by under 2%. Twice the atoms moved Al₂O₃'s by 2%, and SiO₂'s by −1 ± 8%. VASP's force constants, with our own sum, agreed within 3% in two cells.", "cautions": ["Some of these results are doubtful; see the notes after them."], "at_300_k_w_per_m_k": 0.833, "its_standard_error_over_the_cells": 0.01, "by_cell_at_300_k_w_per_m_k": {"1": 0.827, "2": 0.794, "3": 0.868, "4": 0.847, "5": 0.839, "6": 0.821}, "thermal_diffusivity_at_300_k_mm2_per_s": 0.349, "by_temperature_w_per_m_k": {"100 K": 0.408, "150 K": 0.57, "200 K": 0.689, "250 K": 0.773, "300 K": 0.833, "400 K": 0.906, "500 K": 0.946, "600 K": 0.97}, "notes_on_the_results": {"cautions": ["In cell 2, some interpolated modes away from Γ are imaginary, and are left out."]}}, "minimum_thermal_conductivity": {"method": "Cahill and Pohl's formula, for comparison, with the speeds of sound from Voigt's averages of VASP's r²SCAN+rVV10 elastic constants. For those a learned potential proposed how the ions follow a strain.", "known_error": "For about 75 oxides and nitrides, the value at 300 K was a median 1.0 times the measured one, and 0.7 to 1.6 for eight in ten. Such cells' Young's moduli average about a fifth under the measured ones, so the speeds are probably a tenth low.", "longitudinal_and_transverse_speeds_km_per_s": [4.96, 2.57], "at_300_k_w_per_m_k": 0.9, "at_high_temperature_w_per_m_k": 1.0}, "thermodynamics": {"method": "Our harmonic sums over the same r²SCAN+rVV10 modes of our DFT code, at constant volume.", "known_error": "They weren't checked against measurements. They leave out anharmonicity, expansion, the glass transition and the configurational entropy.", "heat_capacity_j_per_g_k": {"100 K": 0.158, "150 K": 0.237, "200 K": 0.297, "250 K": 0.341, "300 K": 0.373, "400 K": 0.413, "500 K": 0.435, "600 K": 0.448}, "vibrational_entropy_at_300_k_j_per_k_and_mole_of_atoms": 20.8, "zero_point_energy_mev_per_atom": 64.9}, "vibrations": {"method": "Our sums over the same harmonic r²SCAN+rVV10 modes and Allen–Feldman diffusivities of our DFT code, with the cells pooled. A participation ratio is 1 where all atoms share a mode's energy equally.", "known_error": "They weren't checked against measurements. In four cells of various glasses, VASP's wavenumbers agreed within about 5 cm⁻¹ (root mean square). So small a cell describes the lowest band poorly, and overstates a localised mode's participation ratio.", "columns": ["per cent of the modes", "their mean diffusivity in mm²/s", "per cent of the conductivity at 300 K", "their mean participation ratio at Γ", "per cent of the infrared intensity at Γ, by the Born charges of every cell"], "by_wavenumber_per_cm": {"0 to 50": [2.0, 0.795, 5.9, 0.2, 0.2], "50 to 100": [7.9, 0.485, 14.1, 0.21, 1.1], "100 to 150": [9.8, 0.392, 13.8, 0.28, 2.0], "150 to 200": [9.1, 0.351, 11.2, 0.38, 4.8], "200 to 250": [9.0, 0.319, 9.6, 0.41, 6.9], "250 to 300": [8.4, 0.299, 8.1, 0.41, 10.9], "300 to 350": [7.5, 0.297, 6.8, 0.38, 13.8], "350 to 400": [7.7, 0.313, 6.9, 0.38, 15.0], "400 to 450": [7.5, 0.316, 6.3, 0.36, 11.5], "450 to 500": [6.7, 0.305, 5.1, 0.33, 9.1], "500 to 550": [6.1, 0.303, 4.2, 0.31, 7.4], "550 to 600": [5.1, 0.297, 3.1, 0.3, 5.5], "600 to 650": [3.4, 0.282, 1.8, 0.28, 4.8], "650 to 700": [2.9, 0.272, 1.3, 0.27, 2.3], "700 to 750": [3.0, 0.249, 1.1, 0.21, 2.1], "750 to 800": [2.3, 0.187, 0.6, 0.14, 1.7], "800 to 850": [1.0, 0.099, 0.1, 0.07, 0.6], "850 to 900": [0.2, 0.022, 0.0, 0.03, 0.2], "900 to 950": [0.1, 0.038, 0.0, 0.02, 0.1]}}, "dielectric_response": {"method": "Perturbation theory in r²SCAN+rVV10 by our DFT code, on a shifted 2×2×2 mesh, with the ions' part from the harmonic modes at Γ. One soft mode can dominate that part in a cell, so these are medians over every cell.", "known_error": "These weren't themselves checked against measurements. In 356 oxide cells both constants were a median 2% above those of a method in VASP, whose static constant erred by about 25% against measured oxides. That one was 1.6 to 1.8 times too high for five of nine films with much La or Zr, and only 0.4 to 0.6 of the four highest measured constants, those of Nb₂O₅, SrTa₂O₆, LaLuO₃ and a bismuth borate.", "electronic_dielectric_constant": 4.48, "static_dielectric_constant": 24.1, "mean_born_charges_e": {"Hf": 4.94, "La": 4.28, "O": -2.54, "Ti": 4.61, "Zr": 5.02}}, "run_times": ["r²SCAN+rVV10 relaxation, perturbation theory with a field and Allen–Feldman sums in our DFT code, 6 runs (98 to 103 atoms): 491 to 791 s each on 16 vCPUs (AMD EPYC)."]}